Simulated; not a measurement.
{"material": "amorphous Ge₀.₇Er₀.₃O₁.₈₅ on GaN", "family": "amorphous insulators on GaN and silicon carbide", "design": {"channel": "GaN", "host": "Ge", "guest": "Er", "share": 0.3, "nitrogen": 0}, "what": "one cell of amorphous Ge₀.₇Er₀.₃O₁.₈₅", "formula": "Er12Ge28O74", "method": "Quenched from the melt with the learned potential PET-MAD, which also gave the vibrations, and relaxed with its cell in r²SCAN (our DFT code). The gap with vibrations is from one snapshot, so its difference from the gap at rest is noisy. A gap is at Γ. It passes over one filled level for every 20 anions, and up to as many empty ones that are spread over fewer than ten atoms. The optical permittivity is from r²SCAN in VASP.", "check_against_measurements": {"summary": "Barriers for holes were compared with 18 photoemission values from three groups, mostly of simple oxides on GaN. A change of insulator within one group's values was 0.63 eV off, against 1.03 eV for predicting no change, but among the metal oxides alone it was hardly better than predicting no change. Barriers for electrons failed the same check (1.6 eV off, no better than no change), and oxynitrides, the interface's own dipole and the other properties are unchecked.", "properties": {"barrier for holes": {"bar": "missed, with an error in a change of 0.63 eV, where 0.5 was allowed and predicting no change gives 1.03", "least_change_taken_as_resolved": "0.65 eV"}}, "failed": {"barrier for electrons": "an error in a change of 1.63 eV, against a bar of 0.50 and 1.60 for predicting no change"}}, "known_limit": "Against 12 measured cases on GaN and SiC, ten of this method's conduction edges were within about 0.8 eV, as often high as low. MgO's was about 3 eV too low, and that of an oxide of Al and Ti 1.5 eV too high. So a change in the barrier for electrons between insulators was no better than predicting none. Where our DFT code holds a lanthanide's 4f shell in the core, it uses pslibrary's PAW files with an added f projector. That projector was set by agreement with VASP, so a repeat in VASP isn't wholly independent.", "caveats": ["The learned potential treated Er as Y. DFT has Er with its 4f shell in the core, so the edges leave out any 4f levels.", "By our own rule, a cell is partly crystallised if its cations' strongest Bragg peak is over half a perfect crystal's. Glassy ones have 0.15 to 0.4 of it, and some lie between.", "The hybrid's gaps of these glasses can miss those of real films by about 2 eV either way. Silica's is 9.9 eV against a measured 8.9 (Afanas'ev and Stesmans, 2000), and MgO's barriers on GaN are 2.3 eV for holes and 0.1 for electrons, against a measured 1.2 and 2.8 (Supardan and colleagues, 2019)."], "quench_ps": 13.8, "partly_crystallised": false, "density_g_cm3": 4.843, "optical_permittivity_zz": 2.818, "gap_ev": {"r2scan": 3.626, "hse06": 4.757, "dielectric_dependent_pbe0": 6.561, "dielectric_dependent_pbe0_with_vibrations": 6.28}, "cations": {"Er": {"anions_around": 6.25, "median_bond_angstrom": 2.28}, "Ge": {"anions_around": 4.143, "median_bond_angstrom": 1.757}}, "largest_force_left_ev_angstrom": 0.034, "structure_from_learned_potential": {"lattice_angstrom": [[12.193, 0.0, 0.0], [0.0, 12.193, 0.0], [0.0, 0.0, 12.193]], "sites_fractional": [["Er", 0.6654, 0.1566, 0.8293], ["O", 0.4845, 0.1207, 0.29], ["O", 0.6291, 0.6922, 0.6443], ["O", 0.766, 0.6242, 0.4464], ["O", 0.3534, 0.9593, 0.0362], ["O", 0.1881, 0.9071, 0.4553], ["Er", 0.344, 0.0402, 0.2129], ["Er", 0.5804, 0.3253, 0.61], ["O", 0.5703, 0.4968, 0.4745], ["Ge", 0.2753, 0.0158, 0.4712], ["O", 0.0319, 0.4624, 0.9375], ["O", 0.0134, 0.3297, 0.5404], ["Ge", 0.4302, 0.9646, 0.9105], ["Ge", 0.9159, 0.6649, 0.417], ["O", 0.125, 0.6727, 0.5658], ["O", 0.1367, 0.044, 0.7742], ["O", 0.0496, 0.2808, 0.7917], ["Ge", 0.9474, 0.8758, 0.3669], ["O", 0.8056, 0.4595, 0.9882], ["O", 0.3713, 0.1942, 0.9498], ["Ge", 0.2396, 0.8618, 0.0758], ["Er", 0.3646, 0.2697, 0.3587], ["O", 0.0257, 0.1964, 0.19], ["O", 0.3142, 0.6226, 0.9381], ["Er", 0.8478, 0.2516, 0.5435], ["Ge", 0.8828, 0.6756, 0.86], ["O", 0.8708, 0.9404, 0.4762], ["O", 0.5516, 0.7776, 0.4643], ["O", 0.2164, 0.5928, 0.3597], ["O", 0.7117, 0.2113, 0.6598], ["O", 0.4114, 0.8308, 0.8668], ["O", 0.9399, 0.2581, 0.9901], ["O", 0.4438, 0.5852, 0.1463], ["O", 0.1714, 0.2901, 0.0004], ["Ge", 0.3107, 0.3908, 0.6418], ["Ge", 0.7683, 0.9051, 0.8117], ["O", 0.8367, 0.78, 0.3473], ["O", 0.6886, 0.2055, 0.3746], ["O", 0.5258, 0.6303, 0.845], ["Ge", 0.0534, 0.3223, 0.9238], ["Ge", 0.3047, 0.2791, 0.0475], ["O", 0.3978, 0.8841, 0.3134], ["Ge", 0.6764, 0.3156, 0.2785], ["O", 0.65, 0.8291, 0.8336], ["O", 0.3525, 0.6671, 0.7091], ["O", 0.7603, 0.4179, 0.3416], ["Ge", 0.2509, 0.9978, 0.7072], ["Er", 0.7259, 0.7973, 0.5133], ["O", 0.6123, 0.9844, 0.4252], ["O", 0.3122, 0.214, 0.173], ["Er", 0.1055, 0.2165, 0.6487], ["Ge", 0.2473, 0.744, 0.6324], ["Ge", 0.9329, 0.5093, 0.0302], ["Ge", 0.9046, 0.9751, 0.6123], ["O", 0.1995, 0.4734, 0.6625], ["Ge", 0.2265, 0.4891, 0.2633], ["O", 0.8795, 0.8232, 0.8621], ["O", 0.7562, 0.2994, 0.1613], ["Ge", 0.024, 0.7343, 0.6549], ["Ge", 0.9631, 0.1384, 0.0643], ["Er", 0.4745, 0.6265, 0.5608], ["O", 0.2044, 0.9223, 0.199], ["Ge", 0.4879, 0.8983, 0.423], ["O", 0.3908, 0.3938, 0.0493], ["O", 0.9584, 0.4859, 0.165], ["O", 0.5002, 0.2187, 0.4874], ["O", 0.9626, 0.6415, 0.7481], ["O", 0.4151, 0.9911, 0.5064], ["O", 0.2866, 0.271, 0.7316], ["O", 0.9955, 0.8863, 0.6762], ["O", 0.9451, 0.1098, 0.6179], ["O", 0.2893, 0.7408, 0.141], ["O", 0.6674, 0.2813, 0.9438], ["O", 0.8543, 0.0854, 0.1505], ["O", 0.2101, 0.5297, 0.1258], ["O", 0.9691, 0.5344, 0.4057], ["Ge", 0.9331, 0.1144, 0.2696], ["O", 0.2765, 0.3403, 0.5091], ["O", 0.9037, 0.207, 0.372], ["Ge", 0.4747, 0.4418, 0.1598], ["Ge", 0.32, 0.6123, 0.0806], ["O", 0.5506, 0.0317, 0.9067], ["O", 0.3277, 0.7216, 0.5088], ["O", 0.0258, 0.0361, 0.9945], ["O", 0.0369, 0.7622, 0.3682], ["O", 0.3063, 0.879, 0.6587], ["O", 0.2387, 0.0893, 0.593], ["O", 0.5098, 0.2298, 0.7545], ["O", 0.3593, 0.4298, 0.2706], ["O", 0.7474, 0.4044, 0.5642], ["O", 0.911, 0.7281, 0.552], ["O", 0.7971, 0.0331, 0.8544], ["Er", 0.1239, 0.4798, 0.5006], ["Ge", 0.7066, 0.3725, 0.041], ["O", 0.2695, 0.1116, 0.3667], ["O", 0.7534, 0.6214, 0.834], ["O", 0.1666, 0.8351, 0.9621], ["O", 0.3613, 0.0479, 0.7958], ["Ge", 0.3851, 0.1988, 0.8091], ["O", 0.4416, 0.4469, 0.6463], ["Ge", 0.3954, 0.6908, 0.8444], ["Er", 0.2351, 0.7756, 0.3448], ["Ge", 0.6401, 0.6919, 0.7868], ["Er", 0.0486, 0.92, 0.8683], ["O", 0.1395, 0.3907, 0.3212], ["O", 0.1437, 0.7724, 0.739], ["O", 0.9969, 0.9883, 0.2993], ["O", 0.7758, 0.9161, 0.6624], ["Er", 0.963, 0.3749, 0.2924], ["O", 0.536, 0.3456, 0.2647], ["O", 0.6064, 0.4583, 0.0972], ["Ge", 0.7115, 0.4935, 0.4585], ["Ge", 0.57, 0.1233, 0.4024], ["O", 0.9282, 0.6494, 0.9913]]}, "structure_after_r2scan": {"lattice_angstrom": [[12.145, -0.191, 0.26], [-0.191, 11.934, 0.205], [0.26, 0.205, 12.372]], "sites_fractional": [["Er", 0.6597, 0.1627, 0.8278], ["O", 0.4866, 0.1182, 0.2868], ["O", 0.6325, 0.6855, 0.6482], ["O", 0.7678, 0.6265, 0.4419], ["O", 0.3471, 0.9625, 0.0423], ["O", 0.186, 0.9005, 0.4604], ["Er", 0.347, 0.0321, 0.2212], ["Er", 0.5866, 0.3183, 0.6001], ["O", 0.5703, 0.4963, 0.4672], ["Ge", 0.2767, 0.0093, 0.4813], ["O", 0.0512, 0.4678, 0.9393], ["O", 0.0277, 0.3337, 0.5712], ["Ge", 0.4198, 0.965, 0.9129], ["Ge", 0.9194, 0.6683, 0.416], ["O", 0.1199, 0.6676, 0.5538], ["O", 0.1278, 0.0338, 0.7882], ["O", 0.06, 0.2722, 0.8077], ["Ge", 0.9621, 0.8843, 0.3661], ["O", 0.821, 0.4734, 0.9754], ["O", 0.3635, 0.1937, 0.9405], ["Ge", 0.2309, 0.8632, 0.085], ["Er", 0.3772, 0.2638, 0.3559], ["O", 0.0087, 0.2227, 0.201], ["O", 0.2982, 0.6144, 0.9373], ["Er", 0.8648, 0.2592, 0.5647], ["Ge", 0.8725, 0.6774, 0.8602], ["O", 0.8866, 0.9451, 0.4781], ["O", 0.5601, 0.7742, 0.47], ["O", 0.2242, 0.5868, 0.3591], ["O", 0.717, 0.2171, 0.6658], ["O", 0.3873, 0.8297, 0.8753], ["O", 0.9339, 0.2704, 0.9991], ["O", 0.4388, 0.5866, 0.1341], ["O", 0.1674, 0.283, 0.016], ["Ge", 0.3207, 0.3896, 0.6275], ["Ge", 0.7618, 0.9104, 0.806], ["O", 0.8456, 0.7916, 0.3497], ["O", 0.6962, 0.2033, 0.3397], ["O", 0.5163, 0.6326, 0.8562], ["Ge", 0.06, 0.3229, 0.9334], ["Ge", 0.3046, 0.2713, 0.0471], ["O", 0.4024, 0.8757, 0.3207], ["Ge", 0.6769, 0.3217, 0.2551], ["O", 0.6369, 0.8366, 0.8221], ["O", 0.3621, 0.6637, 0.7098], ["O", 0.7559, 0.4314, 0.3142], ["Ge", 0.2388, 0.9829, 0.7166], ["Er", 0.7344, 0.796, 0.5148], ["O", 0.6167, 0.9829, 0.4189], ["O", 0.3163, 0.2016, 0.1699], ["Er", 0.1099, 0.2088, 0.6652], ["Ge", 0.2466, 0.7218, 0.6338], ["Ge", 0.9472, 0.5189, 0.0246], ["Ge", 0.9213, 0.9672, 0.6122], ["O", 0.2228, 0.4886, 0.6406], ["Ge", 0.2264, 0.4811, 0.2664], ["O", 0.8695, 0.8294, 0.8614], ["O", 0.7533, 0.3056, 0.1361], ["Ge", 0.0226, 0.7237, 0.6521], ["Ge", 0.944, 0.1551, 0.0867], ["Er", 0.4812, 0.6223, 0.5633], ["O", 0.2057, 0.9127, 0.2139], ["Ge", 0.4912, 0.8923, 0.4267], ["O", 0.3931, 0.3897, 0.0419], ["O", 0.96, 0.4999, 0.1598], ["O", 0.5168, 0.2184, 0.4756], ["O", 0.9333, 0.638, 0.7395], ["O", 0.4162, 0.982, 0.5104], ["O", 0.2859, 0.2704, 0.7243], ["O", 0.0121, 0.877, 0.672], ["O", 0.9553, 0.1067, 0.6268], ["O", 0.285, 0.7378, 0.1351], ["O", 0.6705, 0.2997, 0.9229], ["O", 0.843, 0.0942, 0.185], ["O", 0.2042, 0.5204, 0.1314], ["O", 0.9687, 0.5336, 0.4067], ["Ge", 0.9294, 0.1289, 0.2933], ["O", 0.2919, 0.3352, 0.5006], ["O", 0.9051, 0.2211, 0.3953], ["Ge", 0.4749, 0.4432, 0.1458], ["Ge", 0.312, 0.6089, 0.0767], ["O", 0.5429, 0.0336, 0.9047], ["O", 0.333, 0.7119, 0.5117], ["O", 0.0028, 0.0483, 0.0199], ["O", 0.0437, 0.7644, 0.3615], ["O", 0.2919, 0.8674, 0.6614], ["O", 0.2335, 0.0789, 0.6017], ["O", 0.5087, 0.222, 0.7444], ["O", 0.3554, 0.4185, 0.261], ["O", 0.7508, 0.3942, 0.5344], ["O", 0.9115, 0.7269, 0.5483], ["O", 0.7901, 0.0403, 0.8488], ["Er", 0.1253, 0.4797, 0.4986], ["Ge", 0.7103, 0.3867, 0.0206], ["O", 0.2779, 0.1065, 0.3734], ["O", 0.737, 0.6284, 0.8541], ["O", 0.1449, 0.8522, 0.9818], ["O", 0.3509, 0.0418, 0.7967], ["Ge", 0.38, 0.1958, 0.8016], ["O", 0.4542, 0.4402, 0.6435], ["Ge", 0.3861, 0.688, 0.8449], ["Er", 0.2381, 0.7703, 0.3559], ["Ge", 0.6321, 0.6932, 0.7889], ["Er", 0.0244, 0.9353, 0.9017], ["O", 0.1281, 0.3891, 0.3308], ["O", 0.1406, 0.7273, 0.7393], ["O", 0.0101, 0.0088, 0.3046], ["O", 0.7864, 0.9108, 0.6604], ["Er", 0.9578, 0.3909, 0.2901], ["O", 0.5358, 0.3497, 0.2512], ["O", 0.608, 0.4679, 0.0796], ["Ge", 0.7099, 0.4921, 0.438], ["Ge", 0.5798, 0.1223, 0.3876], ["O", 0.9421, 0.6614, 0.9788]]}, "run_times": ["r²SCAN and HSE06 on the channel's crystal in our DFT code (4 atoms): 11 s on 16 vCPUs (Intel Xeon).", "melt, quench and vibrations of the glass with PET-MAD, 6 runs (114 atoms): 1,905 to 2,795 s each on 4 vCPUs (AMD EPYC).", "r²SCAN relaxation of the glass in our DFT code, 6 runs (114 atoms): 158 to 923 s each on 16 vCPUs (AMD EPYC, Intel Xeon).", "levels of the glass in our DFT code, once with HSE06 and twice with dielectric-dependent PBE0, 6 runs (114 atoms): 340 to 651 s each on 16 vCPUs (AMD EPYC, Intel Xeon).", "melt and quench of the insulator on the channel with PET-MAD, 10 runs (291 atoms): 856 to 1,694 s each on 16 vCPUs (AMD EPYC, Intel Xeon).", "r²SCAN relaxation of the stack in our DFT code, 10 runs (381 atoms): 420 to 1,597 s each on 16 vCPUs (AMD EPYC, Intel Xeon)."]}